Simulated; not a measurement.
{"subject": "3C-SiC with Sn on 3.12% of the Si sites (1.5×10²¹ cm⁻³)", "series": ["Dopants on 3.12% of the Si sites of 3C-SiC (1.5×10²¹ cm⁻³)", "Sn on Si in 3C-SiC"], "host": {"name": "3C-SiC", "space_group": "F-43m", "conventional_vectors_ang": {"a": [4.357, 0.0, 0.0], "b": [0.0, 0.0, 4.357], "c": [0.0, -4.357, 0.0]}, "about": "Its lattice was relaxed beforehand in our DFT code, with r²SCAN.", "conduction_edge_at": "X", "valence_edge_at": "Γ"}, "cell": {"about": "One neutral dopant in a periodic cell with the undoped lattice, so the dopants form an ordered array, all of them substitutional, with no pairs, clusters or compensating defects. It doesn't show whether so much can be dissolved, or how much of it would be active in a real sample. In particular, one neutral dopant can't form a negative DX centre by taking another's electron.", "formula": "Si31C32Sn", "nearest_dopants_apart_ang": 8.7, "vectors_ang": [[8.713, 0.0, 0.0], [0.0, 8.713, 0.0], [0.0, 0.0, 8.713]]}, "structure": {"method": "r²SCAN in VASP 6.6.1 (our patched build), on a k-mesh of 3×3×3, through Γ, with our own optimiser. PBEsol first relaxed 6 starts with no symmetry in a cell of 64 atoms: the dopant on its site, with its neighbours moved out or in, with a bond broken in either of two ways, and shaken. r²SCAN then relaxed the lowest few there, each with the symmetry that it nearly had, and the best once more with no symmetry and a bond stretched. A form with less symmetry is taken only if it's lower by about 0.03 eV. In r²SCAN, a dopant whose valence differs from the replaced atom's began with a moment, and unless one is given lost it, or was lower without it. A hybrid's own relaxation, which wasn't run, might trap a carrier that this leaves free.", "site": "Si site, beside 4 C", "point_group": "-43m", "keeps_the_site's_symmetry": true, "dopant's_move_ang": 0.0, "bonds_ang": ["C 2.084", "C 2.084", "C 2.084", "C 2.084"], "the_replaced_atom's_bonds_ang": ["C 1.887", "C 1.887", "C 1.887", "C 1.887"], "atoms_near_the_dopant_ang": ["Sn 0.000 0.000 0.000", "C 1.203 -1.203 -1.203", "C 1.203 1.203 1.203", "C -1.203 -1.203 1.203", "C -1.203 1.203 -1.203", "Si 0.010 2.208 2.208", "Si -0.010 2.208 -2.208", "Si -0.010 -2.208 2.208", "Si 0.010 -2.208 -2.208", "Si 2.208 0.010 2.208", "Si 2.208 -0.010 -2.208", "Si 2.208 2.208 0.010", "Si 2.208 -2.208 -0.010", "Si -2.208 -0.010 2.208", "Si -2.208 0.010 -2.208", "Si -2.208 2.208 -0.010", "Si -2.208 -2.208 0.010", "C 1.089 -1.089 3.266", "C 1.089 1.089 -3.266", "C 1.089 3.266 -1.089", "C 1.089 -3.266 1.089", "C 3.266 -1.089 1.089", "C 3.266 1.089 -1.089", "C -3.266 -1.089 -1.089", "C -3.266 1.089 1.089", "C -1.089 -1.089 -3.266", "C -1.089 1.089 3.266", "C -1.089 3.266 1.089", "C -1.089 -3.266 -1.089"]}, "lattice_strain": {"method": "r²SCAN in VASP 6.6.1 (our patched build): the doped cell's stress, less the undoped cell's and corrected for the plane waves' cutoff and the forces left on its atoms, over the host's stiffness. This is the strain that would free the cell, to first order, averaged over the dopant's orientations. It includes the free carriers' own effect. The bands below are at the undoped lattice, and the gap's further change is the undoped host's under this strain, in r²SCAN.", "known_error": "Against measured lattices, for 17 dopants in Si, Ge, diamond, GaAs, GaSb and two oxides, the median error in the strain over the dopants' density was 0.25 Å³, or 9%, with every sign right, which passed our check. In those oxides, Nb's in SrTiO₃ was 1% too large, and Sn's in In₂O₃ 37% too small. It has no layered host.", "mean_linear_strain_percent": 0.497, "linear_strain_over_the_dopants'_density_ang3": 3.29, "gap's_further_change_eV": 0.01}, "bands": {"method": "Each method is a self-consistent run in VASP 6.6.1 (our patched build) on the structure above, with a Gaussian smearing of 0.08 eV and no spin–orbit coupling. Our own script unfolds its orbitals by projecting them on the host's Bloch states. A doped cell's band edge is where most of the weight of the host's edge state has gone, so the dopant's own states may lie in the gap beyond it. Where the dopant splits degenerate states, an edge or valley is the mean of those that fold onto one k-point of the cell. Changes are from the same cell with no dopant, and an edge's own shift is against the mean potential at the cores of the host's atoms beyond the dopant's neighbours. A share on an atom is that of the weight within all the atoms' spheres. Carriers count as free where over half of their orbital (or 35%, if that gives a whole number of them) lies on the host's few states nearest the edge, or nearly all on its nearest dozen, and the edge itself holds some. Two filled orbitals that share one such state evenly count as one. The plane waves reach 430 eV, with the PAW files C_GW, Si_GW and Sn_d.", "known_error": "For 11 isovalent dopants in tetrahedral hosts and In₂O₃, HSE06's change of gap, with the lattice free, always had the measured sign, and a median error of 0.02 eV, or 18% (15 to 34% in the meta-GGAs). It missed our check on the differences between one host's dopants. In our tests on F in ZnO and Al in Si, a cutoff of 620 eV with finer grids moved the meta-GGAs' change of gap, Fermi level and mass by at most 1%. For Al in 54 atoms of Si, a finer k-mesh moved HSE06's by 3%, 1% and under 1%. The array's shape matters. For 147 dopants in two shapes of cell, scaled to one concentration, r²SCAN's change of gap differed by a median of 0.012 eV (28% of it), and for one in ten by over 0.04 eV, or more than its own size.", "HSE06, a screened hybrid": {"k_mesh": "2×2×2, shifted off Γ", "spin": "It was run without spin.", "outcome": "It gives no free carriers.", "undoped_gap_eV": 2.223, "gap_change_eV": -0.005, "conduction_edge": {"shift_eV": 0.013, "weight_kept_percent": 98, "on_the_dopant_percent": 4.2}, "valence_edge": {"shift_eV": 0.018, "weight_kept_percent": 94, "on_the_dopant_percent": 3.1}, "gap_between_the_cell's_filled_and_empty_bands_at_the_k_points_run_eV": 2.218, "conduction_band_at_the_level_that_one_electron_for_each_dopant_would_reach": {"slope_over_the_undoped_band's": 0.99, "at_each_pair_of_k_points": [0.99, 0.99], "with_only_the_seven_nearest_put_down_to_the_array": 0.99, "with_the_array's_own_slowing": 0.97, "weight_kept_percent": 97, "on_the_dopant_percent": 3.2, "mostly_in_its_shell": "d", "on_the_replaced_atom_when_undoped_percent": 2.2}}, "r²SCAN, a meta-GGA": {"k_mesh": "6×6×6, shifted off Γ", "spin": "It was run without spin.", "outcome": "It gives no free carriers.", "undoped_gap_eV": 1.72, "gap_change_eV": -0.003, "conduction_edge": {"shift_eV": 0.017, "weight_kept_percent": 98, "on_the_dopant_percent": 4.2}, "valence_edge": {"shift_eV": 0.019, "weight_kept_percent": 94, "on_the_dopant_percent": 3.0}, "gap_between_the_cell's_filled_and_empty_bands_at_the_k_points_run_eV": 1.718, "conduction_band_at_the_level_that_one_electron_for_each_dopant_would_reach": {"slope_over_the_undoped_band's": 0.99, "at_each_pair_of_k_points": [0.99, 0.99], "with_only_the_seven_nearest_put_down_to_the_array": 0.99, "with_the_array's_own_slowing": 0.97, "weight_kept_percent": 97, "on_the_dopant_percent": 3.2, "mostly_in_its_shell": "d", "on_the_replaced_atom_when_undoped_percent": 2.3}}, "TASK, a meta-GGA made for band gaps": {"k_mesh": "6×6×6, shifted off Γ", "spin": "It was run without spin.", "outcome": "It gives no free carriers.", "undoped_gap_eV": 1.99, "gap_change_eV": -0.002, "conduction_edge": {"shift_eV": 0.02, "weight_kept_percent": 98, "on_the_dopant_percent": 4.3}, "valence_edge": {"shift_eV": 0.022, "weight_kept_percent": 94, "on_the_dopant_percent": 2.9}, "gap_between_the_cell's_filled_and_empty_bands_at_the_k_points_run_eV": 1.988, "conduction_band_at_the_level_that_one_electron_for_each_dopant_would_reach": {"slope_over_the_undoped_band's": 0.99, "at_each_pair_of_k_points": [0.99, 0.99], "with_only_the_seven_nearest_put_down_to_the_array": 0.99, "with_the_array's_own_slowing": 0.97, "weight_kept_percent": 97, "on_the_dopant_percent": 3.3, "mostly_in_its_shell": "d", "on_the_replaced_atom_when_undoped_percent": 2.3}}, "LAK, a meta-GGA made for gaps and bonding": {"k_mesh": "6×6×6, shifted off Γ", "spin": "It was run without spin.", "outcome": "It gives no free carriers.", "undoped_gap_eV": 2.134, "gap_change_eV": -0.025, "conduction_edge": {"shift_eV": 0.005, "weight_kept_percent": 98, "on_the_dopant_percent": 4.3}, "valence_edge": {"shift_eV": 0.03, "weight_kept_percent": 93, "on_the_dopant_percent": 3.5}, "gap_between_the_cell's_filled_and_empty_bands_at_the_k_points_run_eV": 2.109, "conduction_band_at_the_level_that_one_electron_for_each_dopant_would_reach": {"slope_over_the_undoped_band's": 0.99, "at_each_pair_of_k_points": [0.99, 0.99], "with_only_the_seven_nearest_put_down_to_the_array": 0.99, "with_the_array's_own_slowing": 0.97, "weight_kept_percent": 97, "on_the_dopant_percent": 3.3, "mostly_in_its_shell": "d", "on_the_replaced_atom_when_undoped_percent": 2.3}}, "agreement": "The methods agree on the number of free carriers. At the undoped lattice the gap changes by no more than 0.01 eV in HSE06, r²SCAN and TASK, and narrows in LAK."}, "run_times": ["PBEsol relaxation of a doped cell in VASP, 6 runs (64 atoms): 137 to 469 s each on 8 vCPUs (AMD EPYC).", "r²SCAN relaxation of a doped cell in VASP (64 atoms): 397 s on 8 vCPUs (AMD EPYC).", "r²SCAN relaxation of a doped cell in VASP (64 atoms): 1,295 s on 16 vCPUs (AMD EPYC).", "r²SCAN stress of the doped cell in VASP (64 atoms): 702 s on 8 vCPUs (Intel Xeon).", "r²SCAN stress of the undoped cell in VASP (64 atoms): 583 s on 8 vCPUs (AMD EPYC).", "r²SCAN bands of the doped cell in VASP (64 atoms): 480 s on 16 vCPUs (AMD EPYC).", "r²SCAN bands of the undoped cell in VASP (64 atoms): 309 s on 32 vCPUs (AMD EPYC).", "TASK bands of the doped cell in VASP (64 atoms): 919 s on 16 vCPUs (AMD EPYC).", "TASK bands of the undoped cell in VASP (64 atoms): 179 s on 32 vCPUs (AMD EPYC).", "LAK bands of the doped cell in VASP (64 atoms): 450 s on 16 vCPUs (AMD EPYC).", "LAK bands of the undoped cell in VASP (64 atoms): 204 s on 32 vCPUs (AMD EPYC).", "HSE06 bands of the doped cell in VASP (64 atoms): 792 s on 32 vCPUs (AMD EPYC).", "HSE06 bands of the undoped cell in VASP (64 atoms): 603 s on 32 vCPUs (AMD EPYC)."]}